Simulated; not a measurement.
{"formula": "MgGe2Se3", "space_group": "Immm", "property": "spin–orbit splittings at the band edges", "method": {"name": "r²SCAN with spin–orbit coupling", "program": "dft", "known_error": "In our tests on 11 semiconductors with no atom heavier than tellurium, r²SCAN's split-off energies were typically 5% under the measured ones (in Carrier and Wei, arXiv:cond-mat/0403409), while its gaps are usually too narrow, and its spin splittings have had only one test against measurement (Sakano et al., arXiv:1205.3005)."}, "notes": ["The bands, and so the gap, were made self-consistent with spin–orbit coupling, with no atom moved.", "The crystal has an inversion, which with time reversal keeps every level twofold, so no band's spins are split.", "Coordinates of k are in the reciprocal axes of the conventional cell."], "values": {"r²SCAN_gap_without_the_coupling_eV": 0.69, "r²SCAN_gap_with_the_coupling_eV": 0.67, "valence_top_at": "near k = (0, 0.58, 0)", "conduction_bottom_at": "zone-boundary point k = (0.5, 0.5, 0)", "valence_spin_splitting_meV": 0, "valence_spin_splitting_coefficient_α_eV_Å": 0, "conduction_spin_splitting_meV": 0, "conduction_spin_splitting_coefficient_α_eV_Å": 0}, "structure": {"cell": {"a": 3.962, "b": 5.588, "c": 11.849}, "sites": [["Mg", "2a", 0, 0, 0], ["Ge", "4i", 0, 0, 0.335], ["Se", "2d", 0.5, 0, 0.5], ["Se", "4j", 0.5, 0, 0.1613]], "relaxed_in": "r²SCAN", "starting_structure": "a calculated one from the Alexandria database"}, "ground_state": {"method": "r²SCAN", "program": "dft", "energy_above_hull_meV_per_atom": 106, "magnetic_order": "none"}, "notes_on_the_results": {"notes": ["Without the coupling, neither edge is a threefold level that lies clear of the other bands, so no split-off energy is given.", "The remaining notes are on the crystal's structure and ground state.", "At its size, the gap in r²SCAN is typically 20 to 40% too narrow, by our tests, and can be under half the real one."]}, "run_times": {"this_property": ["r²SCAN+SOC single point with band energies (6 atoms, 128 k-points, with a search for the band edges over many further k-points): 16 s on 16 vCPUs (AMD EPYC)."]}}